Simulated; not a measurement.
{"formula": "Tb2NiMnO6", "space_group": "P2_1/c", "property": "magnetic ordering temperature, exchange couplings and magnons", "method": {"name": "r²SCAN+U (U = 2.4 eV on Ni and 1.7 eV on Mn) fit to collinear orders' energies, with a classical Monte Carlo", "program": "Our DFT code and UppASD 6.0.2", "known_error": "On oxides and fluorides with a U it was mostly too low, and came within a quarter of the measured ordering temperature for 7 of 9 in our first test but only 1 of 11 in a second, where it gave 0.1 to 2 times the measured one, and it was far too high for a ferromagnetic iodide."}, "notes": ["The couplings are from the energies of collinear orders, with the relaxed crystal held. 26 runs were made, in cells of up to 40 atoms. The k-meshes have 24 to 48 points.", "The magnons are from linear spin-wave theory without anisotropy.", "The Curie–Weiss temperature is much rougher than an ordering temperature, and can have the wrong sign where couplings compete.", "A coupling's neighbours are the number of such pairs that an atom of its first site has, on average.", "With a U the couplings and magnons may still be too strong. Classical spins order too low, which can hide that in the temperature.", "The remaining notes are on the crystal's structure and ground state.", "Tb is calculated as trivalent, with its 4f electrons held in the core, so their moment and levels are left out. Its PAW file is pslibrary's, regenerated with an added f projector that was set by agreement with VASP.", "Tb's filled 4f level can really lie above the anions' bands, and narrow the gap greatly.", "In our tests on oxides, the gap in r²SCAN with a U missed measured ones by 0.5 eV on average, and was about as often too wide as too narrow.", "r²SCAN+U can choose the wrong magnetic order, or give one to a crystal that really has none."], "values": {"curie_temperature_without_4f_moments_K": 126, "mean_field_temperature_without_4f_moments_K": 183, "curie_weiss_temperature_without_4f_moments_K": 172, "model_keeps_the_order": true, "magnon_bandwidth_meV": 83, "spin_wave_stiffness_meV_Å2": 75, "exchange_stiffness_pJ_per_m": 1.4, "mean_spins_with_what_they_induce_μB": {"Ni": 2.0, "Mn": 3.0}, "chief_couplings": [{"pair": "Ni–Mn", "distance_Å": 3.75, "neighbours": 2, "J_meV": 7.9}, {"pair": "Ni–Mn", "distance_Å": 3.81, "neighbours": 4, "J_meV": 8.5}, {"pair": "Ni–Ni", "distance_Å": 5.36, "neighbours": 4, "J_meV": 0.15}, {"pair": "Ni–Ni", "distance_Å": 7.51, "neighbours": 2, "J_meV": -0.7}, {"pair": "Ni–Ni", "distance_Å": 7.63, "neighbours": 2, "J_meV": -2.2}]}, "structure": {"cell": {"a": 5.236, "b": 5.545, "c": 9.125, "beta": 124.62}, "sites": [["Tb", "4e", 0.2307, 0.0696, 0.7491], ["Ni", "2a", 0, 0, 0], ["Mn", "2d", 0.5, 0, 0.5], ["O", "4e", 0.1543, 0.1887, 0.4501], ["O", "4e", 0.2613, 0.7093, 0.4458], ["O", "4e", 0.3601, 0.0318, 0.2581]], "relaxed_in": "r²SCAN+U (U = 2.4 eV on Ni and 1.7 eV on Mn)", "starting_structure": "a calculated one from the Materials Project"}, "ground_state": {"method": "r²SCAN+U", "program": "our DFT code", "energy_above_hull_meV_per_atom": 0, "magnetic_order_without_4f_moments": "ferromagnetic"}, "notes_on_the_results": {"notes": ["They are fitted to E = −Σ J e·e over pairs of unit vectors, so a positive J favours parallel spins. There are 16 couplings, out to 7.6 Å, which take in those of longer bonds. Of the couplings, 10 are too small to tell from none, and taken as none. The fit has no separate term for 2 bonds within that reach. The fit misses the energies by 0.20 meV per spin, where those energies span 50 meV per spin. The 4f spins of Tb are left out, since those electrons are held in the core. So these results are for the other spins alone. In the real crystal the 4f spins couple to those, which can change the order, its temperature and its magnons, most where the other spins' own couplings are weak.", "All of one atom's couplings add up to: Ni +44.8, Mn +49.9 meV.", "In the model this order is stable against every small turn, so no spiral, canting or other order lies lower.", "With the same couplings, quantum spins that all had one S would have mean-field and Curie–Weiss temperatures (S + 1)/S times as large as these classical ones. But the model's moments differ in size, and if the real spins do too, no such factor holds."]}, "run_times": {"this_property": ["Our DFT code, r²SCAN+U single point, 24 runs (spin-polarised): from 11 s (20 atoms, 48 k-points) to 45 s (40 atoms, 24 k-points) on 16 vCPUs (AMD EPYC), summing to 9.8 min.", "Our DFT code, r²SCAN+U single point, 2 runs (20 atoms, 48 k-points, spin-polarised): 22 s each on 4 vCPUs (AMD EPYC).", "UppASD, classical Heisenberg Monte Carlo temperature scan with the model's ground state and spin waves (4 spins and 20 couplings per cell, supercells of some thousands of spins): 18 s on 16 vCPUs (AMD EPYC).", "Together these used 2.7 vCPU-hours."]}}